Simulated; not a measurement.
{"formula": "MgSiO3", "space_group": "Pbca", "property": "point defect", "of": {"defect": "N on O's site", "site": ["O", "8c", 0.1674, 0.1969, 0.7213]}, "method": {"name": "HSE06 supercell at one k-point, with the atoms held where r²SCAN left them after a search in PBEsol, and corrected for its size", "program": "VASP 6.6.1, with our DFT code for the band gap and the permittivities, and pydefect 0.10.1 for the correction", "known_error": "Only two deep acceptors' levels were checked, which were 0.06 and 0.13 eV deeper than measured."}, "notes": ["Only the nearest neighbours are listed, so longer bonds may be left out.", "The remaining notes are on the crystal's structure and ground state.", "The gap in r²SCAN is typically 20 to 30% too narrow, by our tests."], "caution": "Some of these results are doubtful; see the notes after them.", "values": {"host_band_gap_eV": 6.76, "stable_charges": [0, -1], "further_charges_may_be_stable": true, "transition_levels": [{"charges": "0/-1", "above_valence_band_eV": 2.7, "below_conduction_band_eV": 4.06}]}, "structure": {"cell": {"a": 5.174, "b": 18.238, "c": 8.811}, "sites": [["Mg", "8c", 0.1359, 0.1241, 0.1543], ["Mg", "8c", 0.143, 0.1232, 0.5128], ["Si", "8c", 0.0497, 0.7284, 0.6582], ["Si", "8c", 0.2004, 0.0265, 0.8373], ["O", "8c", 0.0327, 0.6833, 0.1596], ["O", "8c", 0.0412, 0.6889, 0.4973], ["O", "8c", 0.1062, 0.5525, 0.6939], ["O", "8c", 0.1674, 0.1969, 0.7213], ["O", "8c", 0.1882, 0.5674, 0.9827], ["O", "8c", 0.1987, 0.5623, 0.3402]], "relaxed_in": "r²SCAN", "starting_structure": "a measured one from the Crystallography Open Database"}, "ground_state": {"method": "r²SCAN", "program": "our DFT code", "energy_above_hull_meV_per_atom": 0, "magnetic_order": "none"}, "notes_on_the_results": {"notes": ["Charges from +1 to −1 were calculated, in a supercell of 160 atoms whose images lie 10.2 Å apart. There, at one mean-value k-point, away from Γ, VASP relaxed nine defect structures with PBEsol, and then, with r²SCAN, the best at each charge that the defect held. A relaxation stops, often at its first step in the second functional, once it is predicted to gain under 4 meV more in the first or 8 meV in the second, and that gain is counted. One that runs out of steps may have up to 50 meV left. The size correction (after Kumagai and Oba) uses a static permittivity of 6.5 to 7.3 by axis. Of three sites it is on the one that is lowest at a charge of −1, by 0.97 and 1.13 eV in PBEsol. Its other charges were started only there, and on another site its levels may differ. Of the six sites that O has, only three were calculated.", "VASP then ran HSE06 on three of the defect's structures and on the perfect cell, with the atoms held. Those are the states that were stable in r²SCAN or might become so, and the hybrid hasn't tested any other charge. The valence-band top is the perfect cell's highest level, moved by r²SCAN's step from its k-point to the true top, and the gap of 6.8 eV is HSE06's by our DFT code.", "The study in r²SCAN has these doubts. At a charge of +1, but for the move of the valence-band top to HSE06's, holes are bound hardly more deeply than in the perfect crystal, if at all, and may lie on the host. So that charge isn't counted. Whether a charge more positive than 0 is stable isn't known, since that turns on an energy that this method can't give. The hybrid ran only on its structures, so a level beside a charge of +1 isn't settled here either.", "As the Fermi level rises through the gap, the defect's charge goes from 0 to −1. (0/−1) lies 2.70 eV above the valence-band top and 4.06 eV below the conduction-band bottom. No positive state was found to be stable in the gap (though the crossing (+1/0) lies only 0.43 eV inside the valence band).", "Counting from the valence-band top, the study from r²SCAN's energies, in the same gap, has (+1/0) at 0.32 eV; (0/−1) at 2.83 eV. Not all of that study's levels are settled.", "At a charge of −1, it has 2 Si at 1.65 Å and 1 Mg at 2.10 Å, where O had 2 Si at 1.66 Å and 1 Mg at 2.28 Å. At a charge of 0, with one unpaired electron and 78% of the atoms' spin on one N, it has 2 Si at 1.72 to 1.75 Å and 1 Mg at 2.21 Å, where O had 2 Si at 1.66 Å and 1 Mg at 2.28 Å.", "At a charge of +1, HSE06 leaves a force of 1.2 eV/Å, net of any in the perfect cell, on an atom of a localised state that misses being stable by 0.43 eV, so that state might gain up to some tenths of an eV by relaxing.", "HSE06 often makes so wide a gap too narrow, by a few tenths of an eV or, in the widest, by over 2 eV, so levels may lie further from one edge or both than is given, and one just inside the true gap may be missed.", "Another form of this crystal is 1 meV per atom lower, so this one may be unstable to a distortion that this supercell can't hold."]}, "run_times": {"this_property": ["Our DFT code, r²SCAN single point (80 atoms, 12 k-points): 13 s on 16 vCPUs (AMD EPYC).", "Our DFT code, HSE06 single point (80 atoms, 8 k-points): 2.8 min on 32 vCPUs (AMD EPYC).", "Our DFT code, r²SCAN single point with band energies (80 atoms, 24 k-points, bands at 4 k-points): 19 s on 16 vCPUs (AMD EPYC).", "Our DFT code, r²SCAN DFPT Γ-point phonons, permittivity and Born charges with their ground state (80 atoms, 12 k-points, further k-points of its own for the field's response): 6.1 min on 16 vCPUs (AMD EPYC).", "pydefect, finite-size charge corrections, 10 runs: 2 to 3 s each on 4 vCPUs, summing to 27 s.", "Its runs, timed or not, include those on the perfect crystal, and the semilocal search for the defect's structures."]}}